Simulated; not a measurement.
{"formula": "Ca5Sb3F", "space_group": "I4/mcm", "property": "shifts of the vibrations at Γ with pressure", "method": {"name": "harmonic modes at Γ, from force constants by displacements in r²SCAN+rVV10, in cells with 2% less and more volume, with the shape and atoms relaxed", "program": "The DFT code, with our own scripts for the modes and their slopes", "known_error": "In our tests on 14 insulators without moments, half of 62 measured slopes, all under 10 cm⁻¹ per GPa, were met within 0.4, and nine in ten within 1.1."}, "notes": ["A Grüneisen parameter is −d ln ν/d ln V, and a slope is that times the frequency over the bulk modulus, both at zero pressure and 0 K.", "In our tests, two codes' Grüneisen parameters differed by up to 0.15 for lines above 170 cm⁻¹, and mostly by up to 0.4 for those from 90 to 150, and none under 90 was compared. For a line near 90 cm⁻¹ that pressure softens fast, they were −5.9 and −4.4.", "Polar modes are taken at their transverse frequencies.", "The values leave out spin–orbit coupling.", "The remaining notes are on the crystal's structure and ground state.", "Without spin–orbit coupling, a narrow gap in r²SCAN+rVV10 of a compound of Sb, Te, Hg or Tl can be too wide as well as too narrow.", "With spin–orbit coupling a gap in r²SCAN+rVV10 is usually too narrow, so it needn't be nearer the real one than the gap without."], "values": {"highest_mode_slope_cm-1_per_GPa": 13.2, "highest_mode_gruneisen_parameter": 1.89, "least_gruneisen_parameter_of_modes_from_50_cm-1": 0.5, "modes": [{"frequency_cm-1": 54, "symmetry": "Eg", "allowed_in": "Raman", "gruneisen_parameter": 2.2, "slope_cm-1_per_GPa": 2.7, "kinetic_energy_and_motion": "Sb 76%, Ca 22%"}, {"frequency_cm-1": 70, "symmetry": "Eu", "allowed_in": "infrared", "gruneisen_parameter": 3.5, "slope_cm-1_per_GPa": 5.6, "kinetic_energy_and_motion": "Sb 86%"}, {"frequency_cm-1": 75, "symmetry": "Eg", "allowed_in": "Raman", "gruneisen_parameter": 1.6, "slope_cm-1_per_GPa": 2.7, "kinetic_energy_and_motion": "Sb 83%"}, {"frequency_cm-1": 79, "symmetry": "A2g", "allowed_in": "neither Raman nor infrared", "gruneisen_parameter": 2.7, "slope_cm-1_per_GPa": 4.9, "kinetic_energy_and_motion": "Sb 89%"}, {"frequency_cm-1": 82, "symmetry": "A1u", "allowed_in": "neither Raman nor infrared", "gruneisen_parameter": 3.0, "slope_cm-1_per_GPa": 5.5, "kinetic_energy_and_motion": "Ca 100%"}, {"frequency_cm-1": 89, "symmetry": "B1g", "allowed_in": "Raman", "gruneisen_parameter": 1.6, "slope_cm-1_per_GPa": 3.1, "kinetic_energy_and_motion": "Sb 73%, Ca 27%"}, {"frequency_cm-1": 91, "symmetry": "B1u", "allowed_in": "neither Raman nor infrared", "gruneisen_parameter": 0.7, "slope_cm-1_per_GPa": 1.3, "kinetic_energy_and_motion": "Sb 77%, Ca 23%"}, {"frequency_cm-1": 91, "symmetry": "A2u", "allowed_in": "infrared", "gruneisen_parameter": 1.2, "slope_cm-1_per_GPa": 2.5, "kinetic_energy_and_motion": "Sb 87%"}, {"frequency_cm-1": 94, "symmetry": "Eu", "allowed_in": "infrared", "gruneisen_parameter": 0.5, "slope_cm-1_per_GPa": 1.1, "kinetic_energy_and_motion": "Sb 61%, Ca 38%"}, {"frequency_cm-1": 102, "symmetry": "A2g", "allowed_in": "neither Raman nor infrared", "gruneisen_parameter": 1.0, "slope_cm-1_per_GPa": 2.4, "kinetic_energy_and_motion": "Ca 65%, Sb 35%"}, {"frequency_cm-1": 104, "symmetry": "B2g", "allowed_in": "Raman", "gruneisen_parameter": 0.5, "slope_cm-1_per_GPa": 1.1, "kinetic_energy_and_motion": "Sb 61%, Ca 34%"}, {"frequency_cm-1": 105, "symmetry": "B2u", "allowed_in": "neither Raman nor infrared", "gruneisen_parameter": 2.1, "slope_cm-1_per_GPa": 5.0, "kinetic_energy_and_motion": "Ca 100%"}, {"frequency_cm-1": 124, "symmetry": "A2u", "allowed_in": "infrared", "gruneisen_parameter": 2.1, "slope_cm-1_per_GPa": 5.9, "kinetic_energy_and_motion": "Ca 89%"}, {"frequency_cm-1": 124, "symmetry": "A1g", "allowed_in": "Raman", "gruneisen_parameter": 0.9, "slope_cm-1_per_GPa": 2.5, "kinetic_energy_and_motion": "Sb 91%"}, {"frequency_cm-1": 124, "symmetry": "Eg", "allowed_in": "Raman", "gruneisen_parameter": 1.7, "slope_cm-1_per_GPa": 4.8, "kinetic_energy_and_motion": "Ca 84%, Sb 16%"}, {"frequency_cm-1": 127, "symmetry": "B1g", "allowed_in": "Raman", "gruneisen_parameter": 1.7, "slope_cm-1_per_GPa": 5.0, "kinetic_energy_and_motion": "Ca 73%, Sb 27%"}, {"frequency_cm-1": 128, "symmetry": "Eu", "allowed_in": "infrared", "gruneisen_parameter": 1.4, "slope_cm-1_per_GPa": 4.2, "kinetic_energy_and_motion": "Ca 73%, Sb 24%"}, {"frequency_cm-1": 131, "symmetry": "A2g", "allowed_in": "neither Raman nor infrared", "gruneisen_parameter": 1.6, "slope_cm-1_per_GPa": 4.8, "kinetic_energy_and_motion": "Sb 76%, Ca 24%"}, {"frequency_cm-1": 140, "symmetry": "Eu", "allowed_in": "infrared", "gruneisen_parameter": 1.5, "slope_cm-1_per_GPa": 4.8, "kinetic_energy_and_motion": "Ca 64%, Sb 36%"}, {"frequency_cm-1": 141, "symmetry": "Eg", "allowed_in": "Raman", "gruneisen_parameter": 1.9, "slope_cm-1_per_GPa": 6.2, "kinetic_energy_and_motion": "Ca 93%"}, {"frequency_cm-1": 148, "symmetry": "B1u", "allowed_in": "neither Raman nor infrared", "gruneisen_parameter": 1.4, "slope_cm-1_per_GPa": 4.7, "kinetic_energy_and_motion": "Ca 78%, Sb 22%"}, {"frequency_cm-1": 149, "symmetry": "A2u", "allowed_in": "infrared", "gruneisen_parameter": 1.4, "slope_cm-1_per_GPa": 4.7, "kinetic_energy_and_motion": "Ca 74%, Sb 26%"}, {"frequency_cm-1": 168, "symmetry": "Eu", "allowed_in": "infrared", "gruneisen_parameter": 1.1, "slope_cm-1_per_GPa": 4.2, "kinetic_energy_and_motion": "Ca 73%"}, {"frequency_cm-1": 182, "symmetry": "Eg", "allowed_in": "Raman", "gruneisen_parameter": 0.91, "slope_cm-1_per_GPa": 3.8, "kinetic_energy_and_motion": "Ca 58%, F 22%, Sb 20%"}, {"frequency_cm-1": 192, "symmetry": "B2g", "allowed_in": "Raman", "gruneisen_parameter": 1.42, "slope_cm-1_per_GPa": 6.2, "kinetic_energy_and_motion": "Ca 60%, Sb 35%"}, {"frequency_cm-1": 194, "symmetry": "A1u", "allowed_in": "neither Raman nor infrared", "gruneisen_parameter": 1.1, "slope_cm-1_per_GPa": 4.8, "kinetic_energy_and_motion": "Ca 100%"}, {"frequency_cm-1": 197, "symmetry": "Eu", "allowed_in": "infrared", "gruneisen_parameter": 1.57, "slope_cm-1_per_GPa": 7.0, "kinetic_energy_and_motion": "Ca 85%"}, {"frequency_cm-1": 199, "symmetry": "A2u", "allowed_in": "infrared", "gruneisen_parameter": 0.77, "slope_cm-1_per_GPa": 3.5, "kinetic_energy_and_motion": "Ca 73%"}, {"frequency_cm-1": 205, "symmetry": "A1g", "allowed_in": "Raman", "gruneisen_parameter": 0.99, "slope_cm-1_per_GPa": 4.6, "kinetic_energy_and_motion": "Ca 93%"}, {"frequency_cm-1": 220, "symmetry": "B2g", "allowed_in": "Raman", "gruneisen_parameter": 0.55, "slope_cm-1_per_GPa": 2.7, "kinetic_energy_and_motion": "Ca 86%"}, {"frequency_cm-1": 221, "symmetry": "Eu", "allowed_in": "infrared", "gruneisen_parameter": 0.89, "slope_cm-1_per_GPa": 4.5, "kinetic_energy_and_motion": "Ca 77%, F 21%"}, {"frequency_cm-1": 269, "symmetry": "Eg", "allowed_in": "Raman", "gruneisen_parameter": 1.98, "slope_cm-1_per_GPa": 12.1, "kinetic_energy_and_motion": "F 70%, Ca 30%; stretches Ca–F"}, {"frequency_cm-1": 273, "symmetry": "B1u", "allowed_in": "neither Raman nor infrared", "gruneisen_parameter": 1.25, "slope_cm-1_per_GPa": 7.8, "kinetic_energy_and_motion": "Ca 99%"}, {"frequency_cm-1": 274, "symmetry": "Eu", "allowed_in": "infrared", "gruneisen_parameter": 1.95, "slope_cm-1_per_GPa": 12.2, "kinetic_energy_and_motion": "F 58%, Ca 41%; stretches Ca–F"}, {"frequency_cm-1": 278, "symmetry": "A1g", "allowed_in": "Raman", "gruneisen_parameter": 1.12, "slope_cm-1_per_GPa": 7.1, "kinetic_energy_and_motion": "Ca 97%"}, {"frequency_cm-1": 306, "symmetry": "A2u", "allowed_in": "infrared", "gruneisen_parameter": 1.89, "slope_cm-1_per_GPa": 13.1, "kinetic_energy_and_motion": "F 82%, Ca 18%; stretches Ca–F"}, {"frequency_cm-1": 309, "symmetry": "B2g", "allowed_in": "Raman", "gruneisen_parameter": 1.89, "slope_cm-1_per_GPa": 13.2, "kinetic_energy_and_motion": "F 81%, Ca 19%; stretches Ca–F"}], "bulk_modulus_GPa": 44, "percent_change_of_axes_for_1_percent_of_volume": {"a": 0.34, "c": 0.32}}, "structure": {"cell": {"a": 8.442, "c": 13.827}, "sites": [["Ca", "4c", 0, 0, 0], ["Ca", "16l", 0.148, 0.648, 0.1411], ["Sb", "4a", 0, 0, 0.25], ["Sb", "8h", 0.3438, 0.8438, 0], ["F", "4b", 0, 0.5, 0.25]], "relaxed_in": "r²SCAN+rVV10", "starting_structure": "a guess, made by putting other elements into another crystal's structure, and relaxing or resizing it with learned potentials"}, "ground_state": {"method": "r²SCAN+rVV10", "program": "dft", "energy_above_hull_meV_per_atom": 0, "magnetic_order": "none"}, "notes_on_the_results": {"notes": ["A separate calculation of its harmonic spectrum, by frozen waves, found no imaginary mode at its own wavevectors."]}, "run_times": {"this_property": ["r²SCAN+rVV10 relaxation in a fixed cell, 5 runs (18 atoms, 75 k-points): from 11 s (2 steps) to 20 s (3 steps) on 16 vCPUs (AMD EPYC), summing to 76 s.", "r²SCAN+rVV10 finite-difference Γ-point phonons with their ground state, 4 runs (18 atoms): from 3.5 min to 11 min (both of those: 200 k-points) on 16 vCPUs, summing to 28 min.", "Together these used 7.9 vCPU-hours."]}}